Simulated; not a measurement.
{"formula": "HfZr2Pt4Sb4", "space_group": "I-42m", "property": "band gap under pressure", "method": {"name": "r²SCAN, from cells of slightly less and more volume with the shape and atoms relaxed, at 0 K", "program": "our DFT code", "known_error": "In our tests of r²SCAN on nine mostly stiff crystals without moments, the gap's dE/d ln V was on average 1.0 eV from the measured one and its dE/dP 7 meV per GPa, though a soft crystal's error per GPa can be many times that."}, "notes": ["The slopes leave out spin–orbit coupling, which can change them.", "The remaining notes are on the crystal's structure and ground state.", "With spin–orbit coupling a gap in r²SCAN is usually too narrow, so it needn't be nearer the real one than the gap without."], "caution": "The crystal's structure or ground state is in some doubt; see the notes after the results.", "structure": {"cell": {"a": 6.37, "c": 12.532}, "sites": [["Hf", "2a", 0, 0, 0], ["Zr", "4d", 0, 0.5, 0.25], ["Pt", "8i", 0.2342, 0.2342, 0.1298], ["Sb", "4c", 0, 0.5, 0], ["Sb", "4e", 0, 0, 0.2661]], "relaxed_in": "r²SCAN", "starting_structure": "a calculated one from the Open Quantum Materials Database"}, "values": {"gap_slope_with_pressure_meV_per_GPa": 29.4, "gap_slope_with_log_volume_eV": -3.67, "least_direct_gap_slope_with_log_volume_eV": -3.29, "hydrostatic_bulk_modulus_GPa": 125}, "ground_state": {"method": "r²SCAN", "program": "our DFT code", "energy_above_hull_meV_per_atom": 0, "band_gap_eV": 1.06, "band_gap_with_spin_orbit_eV": 0.93, "magnetic_order": "none"}, "repeats": [{"of": "a calculation under pressure", "report": ["This is VASP's calculation of the response to pressure, in r²SCAN, after the crystal was relaxed again.", "Under pressure: with 2% less and more volume (steps of 0.02 in ln V), and the shape and atoms relaxed, the pressure changes by +2.72 and −2.37 GPa, which is a bulk modulus of 127 GPa.", "The r²SCAN gap changes by +73 meV when squeezed and by −74 meV when stretched, so dE/d ln V is −3.67 eV and dE/dP is 28.9 meV per GPa.", "The least direct gap changes by +65 meV when squeezed and by −67 meV when stretched, so its dE/d ln V is −3.28 eV and its dE/dP is 25.8 meV per GPa.", "To allow for noise, this repeat takes a kink 1.5 times as large as a first run would. It may leave a strained cell's shape less fully relaxed, and doesn't refine its search for the band edges."], "run_times": {"this_calculation": ["The learned potential PET-OMat, finite-difference Hessian to precondition DFT's relaxation, 4 runs (11 atoms): 8 to 9 s each on 4 vCPUs (Intel Xeon), summing to 33 s."]}}], "notes_on_the_results": {"notes": ["With 2% less and more volume (steps of 0.02 in ln V), and the shape and atoms relaxed, the pressure changes by +2.62 and −2.37 GPa, which is a bulk modulus of 125 GPa. Each 1% of volume changes a by 0.33% and c by 0.34%.", "The r²SCAN gap changes by +73 meV when squeezed and by −74 meV when stretched, so dE/d ln V is −3.67 eV and dE/dP is 29.4 meV per GPa.", "The least direct gap changes by +65 meV when squeezed and by −67 meV when stretched, so its dE/d ln V is −3.29 eV and its dE/dP is 26.3 meV per GPa.", "The remaining notes are on the crystal's structure and ground state.", "Without spin–orbit coupling, a narrow gap in r²SCAN of a compound of Sb, Te, Hg or Tl can be too wide as well as too narrow."]}, "run_times": {"this_property": ["Our DFT code, r²SCAN relaxation in a fixed cell, 5 runs (11 atoms, 147 k-points): from 12 s (1 step) to 21 s (3 steps) on 16 vCPUs (AMD EPYC), summing to 90 s.", "Our DFT code, r²SCAN single point with band energies, 3 runs (11 atoms, bands at 33 k-points): from 29 s (36 k-points) to 30 s (32 k-points) on 4 vCPUs (AMD EPYC), summing to 89 s.", "Together these used 30 vCPU-minutes."]}}